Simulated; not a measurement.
{"formula": "Na3Ce2HfS6", "space_group": "C2/m", "property": "orbital make-up of the electronic states", "method": {"name": "r²SCAN, with Löwdin's projections of the states", "program": "our DFT code", "known_error": "In our tests on 61 crystals, our DFT code and VASP agreed within 0.05 eV on a centre and 1 point on a share nine times in ten, but another choice of orbitals often changes a share by 10 to 60% of itself, and typically moves a centre by 0.1 eV, or by 0.3 for an early metal's d and 0.7 for a metal's p."}, "notes": ["Our DFT code projects the states on free atoms' orbitals, made orthogonal by Löwdin's method, and our own script averages over energy, so counts and shares are approximate.", "The values leave out spin–orbit coupling.", "The remaining notes are on the crystal's structure and ground state.", "r²SCAN leaves the 4f electron of trivalent Ce at the Fermi level, which can make an insulator a metal. A partly filled 4f shell has several states in r²SCAN, and a calculation can end in one that is up to 0.1 eV per atom above the lowest.", "r²SCAN can give a metal moments that are too large, or that the real one lacks, and can choose the wrong order."], "caution": "The crystal's structure or ground state is in some doubt; see the notes after the results.", "structure": {"cell": {"a": 6.924, "b": 11.996, "c": 7.043, "beta": 109.31}, "sites": [["Na", "2a", 0, 0, 0], ["Na", "4g", 0, 0.3327, 0], ["Ce", "4h", 0, 0.167, 0.5], ["Hf", "2d", 0, 0.5, 0.5], ["S", "4i", 0.2712, 0, 0.7278], ["S", "8j", 0.2306, 0.3474, 0.732]], "relaxed_in": "r²SCAN", "starting_structure": "a calculated one from the Alexandria database"}, "values": {"filled_shells": null, "shares_at_the_fermi_level_percent": null}, "ground_state": {"method": "r²SCAN", "program": "our DFT code", "energy_above_hull_meV_per_atom": 50, "magnetic_order": "antiferromagnetic", "kind_of_order_is_decided_in_this_method": false}, "notes_on_the_results": {"notes": ["A run for this analysis departs from the ground state's: a moment differs by 2.09 μB. So one of the two isn't converged, or they are in different states. For that reason its figures, which follow, don't count as the crystal's values. Filled states per atom, of the shells that this analysis covers, with their centre, and in brackets their mean energies around the 10% and the 90% mark: Ce 5d, 1.8 electrons at −5.33 eV (−13.31 to −1.74); Ce 4f, 1.3 electrons at −0.92 eV (−3.36 to −0.52); Hf 5d, 2.6 electrons at −5.11 eV (−11.74 to −1.32); S 3p, 4.8 electrons at −4.31 eV (−5.53 to −3.26). Energies are from the Fermi level, and states are counted down to −12 eV, or −17 for Ce 5d, Hf 5d and S 3p. A shell may have gaps between its marks, and a little weight in a distant band can pull either one far out. The d shell of Ce is wide enough to take in part of its neighbours' states, so its count can be too high.", "A run for this analysis departs from the ground state's: a moment differs by 2.09 μB. So one of the two isn't converged, or they are in different states. For that reason its figures, which follow, don't count as the crystal's values. States at the Fermi level, per eV and per atom of each element: Ce 5d 0.712, Ce 4f 0.780, Hf 5d 1.590 and S 3p 0.071. So the states there are 26% Ce 5d, 29% Ce 4f, 29% Hf 5d, 8% S 3p and 8% in other orbitals. The d shell of Ce is wide enough to take in part of its neighbours' states, so its share can be too high. All the states, of both spins, per eV and atom: 0.452 at the Fermi level. Below it they average 0.234 over 0.3 eV and 0.167 over 1.5 eV, and above it 0.943 and 1.554. Within 1.5 eV of the Fermi level, and averaged over about 0.1 eV, that density is highest (3.14) at +1.25 eV. Unaveraged, it is under 0.002, as in a gap or a very light band, from about −2.88 to −0.78 eV.", "The remaining notes are on the crystal's structure and ground state.", "The magnetic order is undecided, since the states that were compared may fill their orbitals differently."]}, "run_times": {"this_property": ["Our DFT code, r²SCAN single point with density of states, with its SCF unconverged, 2 runs (24 atoms, 630-point k-mesh for the density of states, spin-polarised): 14 min (120 k-points) and 1.7 h (336 k-points) on 16 vCPUs (Intel Xeon).", "Our DFT code, r²SCAN single point with density of states, 2 runs (24 atoms, 630-point k-mesh for the density of states, spin-polarised): 37 min (336 k-points) and 44 min (120 k-points) on 32 vCPUs.", "Together these used 74 vCPU-hours."]}}